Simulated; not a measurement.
{"formula": "LaMgCu", "space_group": "C2/m", "property": "Bader charges", "method": {"name": "r²SCAN, with Bader's analysis of the density", "program": "our DFT code", "known_error": "In our tests on over 100 crystals, our DFT code's and VASP's mean charges of an element differed by 0.01 e in the median, and by about 0.3 e at most, in perchlorates, where our DFT code's match a calculation with all the electrons."}, "notes": ["A Bader charge is not an oxidation state: in a salt it's usually smaller, and in an alloy it also counts how the atoms share the space.", "Our own script averages the atoms' charges, and gives any maximum of the density on a bond between two like atoms of a non-metal or metalloid to those atoms.", "Electrons between the atoms, as in an electride, count as an atom's unless the density has a maximum there."], "caution": "The crystal's structure or ground state is in some doubt; see the notes after the results.", "values": {"mean_charges_e": {"La": 1.07, "Mg": 0.49, "Cu": -1.56}, "mean_basin_volumes_Å3": {"La": 28.0, "Mg": 18.4, "Cu": 27.4}}, "structure": {"cell": {"a": 12.476, "b": 4.445, "c": 5.419, "beta": 100.7}, "sites": [["La", "4i", 0.1283, 0, 0.3051], ["Mg", "4i", 0.4105, 0, 0.2082], ["Cu", "4i", 0.2238, 0, 0.8652]], "relaxed_in": "r²SCAN", "starting_structure": "a calculated one from the Alexandria database"}, "ground_state": {"method": "r²SCAN", "program": "our DFT code", "energy_above_hull_meV_per_atom": 24, "magnetic_order": "none"}, "notes_on_the_results": {"notes": ["The remaining notes are on the crystal's structure and ground state.", "Another structure of this formula, one from the Materials Project in space group P-62m, lies 15 meV per atom below the crystal."]}, "run_times": {"this_property": ["Our DFT code, r²SCAN single point with Bader charges (6 atoms, 672 k-points): 50 s on 4 vCPUs (Intel Xeon)."]}}